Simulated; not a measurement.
{"formula": "Ca3PtAg2", "space_group": "Cmmm", "property": "optical response and colour of a metal", "method": {"name": "r²SCAN", "program": "dft", "known_error": "In our tests on 21 metals, its reflectance near 633 nm missed the measured one by 4 percentage points in the median, but by 19 to 28 in copper, TiN and AuAl₂, and in an earlier test by 38 in VN."}, "notes": ["The spectrum is that of independent particles, without local fields or spin–orbit coupling. The free electrons' damping isn't calculated, but taken as 0.1 eV. The transitions between bands are smeared by 0.1 eV, and their lifetimes, which would smooth peaks and dips, are left out.", "A reflectance is a flat surface's at normal incidence, and the colour is that of its mirror reflection in daylight. They and ε are means over polarisations. The film is free-standing and has that mean ε, and the sunlight is AM1.5G. The sphere is far smaller than the wavelength, and a value for a range is a mean over photon energy.", "r²SCAN puts the filled d bands of Ag too high, so any transitions from them begin too low, in a true metal by some tenths of an eV.", "The lowest plasmon is taken as the first energy at which ε₁ rises through zero with an ε₂ under 2, or under 5 if that zero is sharp. The strongest peak of energy loss can lie far higher. Over 8 eV ε₁ often grazes zero, so the plasmon can be many eV wide, and another zero could have counted. Its energy hasn't been tested against measurement."], "values": {"unscreened_plasma_energy_of_free_electrons_eV": 5.22, "least_unscreened_plasma_energy_over_polarisations_eV": 5.08, "polarisation_of_plasmon_and_onset": "none, as they are those of the mean ε", "lowest_plasmon_eV": 10.6, "interband_onset_eV": null, "reflectance_percent": {"450 nm": 52, "550 nm": 64, "633 nm": 71, "650 nm": 70}, "permittivity_at_633_nm": {"ε1": -11, "ε2": 9.6}, "interband_ε2": {"0.5 eV": 25, "0.75 eV": 12, "1 eV": 13, "1.25 eV": 15, "1.5 eV": 17, "2 eV": 8.5, "3 eV": 4.8, "5 eV": 4.3}, "plasmonic_quality_−ε1/ε2_at_633_nm": 1.1, "colour_CIELAB": {"L*": 84, "a*": 1, "b*": 12, "C*": 12}, "sunlight_absorbed_by_an_opaque_piece_percent": 33, "daylight_through_a_10_nm_film_percent": 46, "width_of_hyperbolic_range_eV": 0.0, "absorption_of_a_small_sphere_in_water_um2_per_um3": {"400 to 700 nm": 39, "700 to 1350 nm": 6.6}, "mean_interband_ε2_from_800_to_2500_nm": 15}, "structure": {"cell": {"a": 5.064, "b": 15.224, "c": 7.303}, "sites": [["Ca", "4k", 0, 0, 0.2399], ["Ca", "8n", 0, 0.3279, 0.2321], ["Pt", "4i", 0, 0.1597, 0], ["Ag", "2b", 0.5, 0, 0], ["Ag", "2c", 0.5, 0, 0.5], ["Ag", "4j", 0, 0.1657, 0.5]], "relaxed_in": "r²SCAN", "starting_structure": "a calculated one from the Alexandria database"}, "ground_state": {"method": "r²SCAN", "program": "dft", "energy_above_hull_meV_per_atom": 30, "magnetic_order": "none"}, "notes_on_the_results": {"notes": ["The free electrons' plasma energy is 5.22 eV (5.2 along a, 5.1 along b and 5.4 along c). The mean ε₁ first rises through zero at 4.26 eV, but with an ε₂ of 2.9 that is too damped to count as a plasmon. With such a loss a zero counts only if its width is under a fifth of its energy, and this one's width is 1.60 eV. The lowest zero that is sharp, or has little loss, is the plasmon at 10.60 eV.", "Up to 8 eV, the mean ε₂ of the transitions between bands has local peaks of 17 at 1.5 eV and 4.4 at 6.2 eV. It is already over 1 at 0.3 eV, the lowest energy that is looked at, so no onset is given. A clear window, in which it stays under 1 just above the plasmon, is looked for only where the plasmon lies under 5 eV.", "At 633 nm, depending on the polarisation, it reflects 73% along a, 72% along b and 67% along c, a contrast of 6 points.", "Between 0.5 and 5 eV, a small sphere of it in water absorbs with its most prominent peak at 3.84 eV, where its cross-section for each volume is 81 μm² per μm³ and ε is −1.4 + 3.5i for the polarisation that absorbs most. The sphere's plasmon needs ε₁ near −3.5 and a small ε₂.", "From 6.09 eV to 6.34 eV, ε₁ is negative for one polarisation and positive for another. But to count as hyperbolic it has to be larger in size than ε₂ in both, and no such range is 0.05 eV wide. Within that stretch it comes nearest at 6.21 eV, where ε is 0.32 + 4.3i along a, 0.18 + 4.4i along b and −0.34 + 4.5i along c."]}, "run_times": {"this_property": ["r²SCAN single point with independent-particle optics (12 atoms, 192 k-points, 96-point k-mesh for the optics, 207 bands, k·p interpolation between the k-points): 2.6 min on 4 vCPUs (AMD EPYC)."]}}